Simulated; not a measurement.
{"formula": "Pd6Au2B", "space_group": "Fm-3m", "property": "relaxed structure and formation energy", "method": {"name": "r²SCAN", "program": "dft", "known_error": "On alloys and other crystals with few anions or none in our tests, it missed measured formation enthalpies by 0.05 eV per atom and volumes by 1.5% on average. Its competing phases and elements may have used any of our builds. Put on one zero, their energies agreed within 0.13 meV per atom in nine of ten, but about one magnetic run in fifty ended in another state."}, "notes": ["A learned potential took the relaxation's first steps, and DFT finished it. No distortion of lower symmetry was looked for, except any that an order of spins or orbitals brings, so the crystal may be unstable against one.", "The values with spin–orbit coupling rest on a further run, with no atom moved. All the others leave it out.", "The hull is built from a list of measured and predicted phases of these elements, in the same method. Most of those were relaxed by a learned potential and then loosely by DFT, which in a few left the potential's cell as it was.", "In our tests the cohesive energies of 22 transition metals missed by 0.4 eV per atom on average, and a compound carries its elements' errors in proportion.", "The states at the Fermi level are averaged over about 0.1 eV.", "The formation energy is relative to fcc Pd (ferromagnetic in r²SCAN, unlike the real metal; the moments lower that metal by about 10 meV per Pd atom), fcc Au and α-rhombohedral B."], "caution": "Some of these results are doubtful; see the notes after them.", "values": {"formation_energy_eV_per_atom": -0.207, "energy_above_hull_meV_per_atom": 6, "cohesive_energy_eV_per_atom": 4.39, "band_gap_eV": 0.0, "states_at_fermi_level_per_eV_per_atom": 0.26, "unenhanced_sommerfeld_coefficient_mJ_per_K2_per_mol_of_atoms": 0.62, "density_g_per_cm3": 13.05, "volume_Å3_per_atom": 14.75, "magnetic_order": "none", "formation_energy_with_spin_orbit_eV_per_atom": -0.209, "band_gap_with_spin_orbit_eV": 0.0, "states_at_fermi_level_with_spin_orbit_per_eV_per_atom": 0.29, "dimensions_of_bonding": 3, "is_polar": false, "nearest_neighbours_Å": {"Pd–B": 2.06, "Pd–Au": 2.86}, "neighbours": {"Pd": "1 B at 2.06 Å, 8 Pd (4 at 2.81 and 4 at 2.91 Å) and 4 Au at 2.86 Å", "Au": "12 Pd at 2.86 Å [cuboctahedron]", "B": "6 Pd at 2.06 Å [BPd₆ octahedron]"}, "lowest_mixture_of_other_formulas": [{"formula": "PdAu", "space_group": "I4_1/amd", "share_of_atoms": 0.333, "formation_energy_eV_per_atom": -0.111, "structure_is_from": "our own calculations"}, {"formula": "Pd5B", "space_group": "P2_1/c", "share_of_atoms": 0.333, "formation_energy_eV_per_atom": -0.226, "structure_is_from": "the Materials Project"}, {"formula": "Pd4AuB", "space_group": "C2/c", "share_of_atoms": 0.333, "formation_energy_eV_per_atom": -0.233, "structure_is_from": "Alexandria"}], "energy_above_that_mixture_meV_per_atom": -17}, "structure": {"cell": {"a": 8.097}, "sites": [["Pd", "24e", 0.2545, 0, 0], ["Au", "8c", 0.25, 0.25, 0.25], ["B", "4a", 0, 0, 0]], "relaxed_in": "r²SCAN", "before_relaxation": {"source": "a calculated one from the Alexandria database", "space_group": "I4/mmm", "cell": {"a": 5.813, "c": 8.099}, "sites": [["Pd", "4e", 0, 0, 0.2561], ["Pd", "8h", 0.2534, 0.2534, 0], ["Au", "4d", 0, 0.5, 0.25], ["B", "2a", 0, 0, 0]]}}, "notes_on_the_results": {"notes": ["The crystal's relaxation began in space group I4/mmm with 9 atoms in the primitive cell, and ended within 0.03 Å of the higher symmetry of space group Fm-3m.", "The crystal lies 6 meV per atom above another structure of this formula, one from our own calculations in space group C2/m. That structure has a formation energy of −0.213 eV per atom and 14.8 Å³ per atom, and is listed with 9 atoms in its primitive cell. On its own mesh of k-points, that structure's gap is zero in r²SCAN.", "No lower state came from starting with parallel spins."]}, "run_times": {"relaxation_and_ground_state": ["The learned potential PET-MAD, first guess at the structure, which DFT may not use (9 atoms): 14 s on 4 vCPUs (AMD EPYC).", "r²SCAN single point, 4 runs (9 atoms): from 7 s (6×6×6 k-mesh, light settings) to 12 s (6×6×6 k-mesh, spin-polarised, light settings) on 4 vCPUs (AMD EPYC), summing to 42 s.", "r²SCAN relaxation (9 atoms, 7×7×7 k-mesh, 6 steps): 19 s on 4 vCPUs (AMD EPYC).", "r²SCAN relaxation (9 atoms, 9×9×9 k-mesh, 4 steps): 8 s on 16 vCPUs (AMD EPYC).", "r²SCAN single point with band energies (9 atoms, 7×7×7 k-mesh, bands at 153 k-points): 24 s on 4 vCPUs (AMD EPYC).", "r²SCAN single point with density of states (9 atoms, 5×5×5 k-mesh, 10×10×10 k-mesh for the density of states): 16 s on 4 vCPUs (AMD EPYC).", "r²SCAN+SOC single point with density of states (9 atoms, 5×5×5 k-mesh, 10×10×10 k-mesh for the density of states): 19 s on 16 vCPUs (AMD EPYC).", "Together these used 15 vCPU-minutes."]}}